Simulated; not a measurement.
{"formula": "Y4N2Te2Se", "space_group": "C2/m", "property": "electronic permittivity and Born charges", "method": {"name": "HSE06 perturbation theory, with the ions held, on the structure from r²SCAN", "program": "dft", "known_error": "In our tests of HSE06 on 19 crystals without moments, the electronic permittivity was typically 2% from the measured one, and at worst 35% too low."}, "notes": ["The structure's stability wasn't tested in HSE06.", "The values leave out spin–orbit coupling."], "caution": "Some of these results are doubtful; see the notes after them.", "values": {"electronic_permittivity": null, "refractive_index": null, "principal_refractive_indices": null, "birefringence": null, "reflectance_below_the_gap": null, "electronic_polarisability_Å3_per_formula_unit": null, "electronic_permittivity_tensor": null, "born_charges_e": null}, "structure": {"cell": {"a": 15.64, "b": 4.013, "c": 7.263, "beta": 106.5}, "sites": [["Y", "4i", 0.2104, 0, 0.1482], ["Y", "4i", 0.446, 0, 0.2262], ["N", "4i", 0.3233, 0, 0.0119], ["Te", "4i", 0.1344, 0, 0.5374], ["Se", "2a", 0, 0, 0]], "relaxed_in": "r²SCAN", "starting_structure": "a calculated one from the Alexandria database"}, "ground_state": {"method": "r²SCAN", "program": "dft", "energy_above_hull_meV_per_atom": 48, "magnetic_order": "none"}, "notes_on_the_results": {"notes": ["Those differ slightly, which adds to the error of any difference between the runs, and can by itself fail a check.", "The numbers that follow are only as calculated, and are too unsure to count as results. The response to a field didn't converge with the k-points of our usual mesh, and no finer one was run.", "Electronic permittivity ε∞, with the ions held: 7.61 along b, and from 6.73 to 7.42 in the plane of a and c, with a mean of 7.25. Well below the gap and above the vibrations, the mean gives a refractive index of 2.693, and the birefringence is 0.163.", "Born charges in e, as means over directions: Y1 +3.96 (principal values +3.34, +4.18 and +4.35), Y2 +3.87, N −3.77 (principal values −4.65, −3.70 and −2.97), Te −2.69 (principal values −2.99, −2.77 and −2.32), Se −2.73 (principal values −3.55, −2.77 and −1.86).", "Where the gap without exact exchange is narrow or closed, as it is here, HSE06's electronic permittivity can be far off.", "The remaining notes are on the crystal's structure and ground state.", "Without spin–orbit coupling, a narrow gap in r²SCAN of a compound of Sb, Te, Hg or Tl can be too wide as well as too narrow."]}, "run_times": {"this_property": ["HSE06 single point (9 atoms, 36 k-points): 23 s on 16 vCPUs (Intel Xeon).", "HSE06 DFPT permittivity and Born charges with their ground state (9 atoms, 36 k-points): 8.2 min on 16 vCPUs (AMD EPYC).", "r²SCAN DFPT permittivity and Born charges with their ground state (9 atoms, 36 k-points): 28 s on 16 vCPUs (AMD EPYC).", "r²SCAN DFPT permittivity and Born charges with their ground state (9 atoms, 200 k-points, further k-points of its own for the field's response): 68 s on 16 vCPUs (AMD EPYC).", "Together these used 2.7 vCPU-hours."]}}